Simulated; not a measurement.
{"formula": "HfCoGe", "space_group": "Pnma", "property": "magnetic ordering temperature, exchange couplings and magnons", "method": {"name": "r²SCAN linear response, with a classical Monte Carlo", "program": "The DFT code and UppASD 6.0.2"}, "notes": ["The spins are turned slightly, with all the electrons free to relax, and the energy is mapped on E = −Σ J e·e over pairs of unit vectors, so a positive J favours parallel spins.", "The model leaves out anisotropy, which can hold a collinear order against a small gain.", "The Curie–Weiss temperature is much rougher than an ordering temperature, and can have the wrong sign where couplings compete.", "A coupling's neighbours are the number of such pairs that an atom of its first site has, on average.", "The values leave out spin–orbit coupling.", "The remaining notes are on the crystal's structure and ground state.", "r²SCAN can give a metal moments that are too large, or that the real one lacks, and can choose the wrong order."], "caution": "Some of these results are doubtful; see the notes after them.", "values": {"curie_temperature_K": null, "mean_field_temperature_K": null, "curie_weiss_temperature_K": 279, "model_keeps_the_order": false, "magnon_bandwidth_meV": null, "mean_spins_with_what_they_induce_μB": {"Co": 0.94}, "chief_couplings": [{"pair": "Co–Co", "distance_Å": 2.94, "neighbours": 2, "J_meV": 25.9}, {"pair": "Co–Co", "distance_Å": 3.98, "neighbours": 2, "J_meV": -4.3}, {"pair": "Co–Co", "distance_Å": 4.15, "neighbours": 2, "J_meV": 10.5}, {"pair": "Co–Co", "distance_Å": 4.25, "neighbours": 4, "J_meV": 3.7}, {"pair": "Co–Co", "distance_Å": 4.98, "neighbours": 2, "J_meV": 7.0}, {"pair": "Co–Co", "distance_Å": 5.75, "neighbours": 4, "J_meV": -5.0}, {"pair": "Co–Co", "distance_Å": 6.44, "neighbours": 2, "J_meV": 3.8}]}, "structure": {"cell": {"a": 6.437, "b": 3.98, "c": 7.08}, "sites": [["Hf", "4c", 0.0019, 0.25, 0.2016], ["Co", "4c", 0.1523, 0.25, 0.5645], ["Ge", "4c", 0.2766, 0.25, 0.8935]], "relaxed_in": "r²SCAN", "starting_structure": "a calculated one from the Materials Project"}, "ground_state": {"method": "r²SCAN", "program": "dft", "energy_above_hull_meV_per_atom": 0, "magnetic_order": "ferromagnetic"}, "notes_on_the_results": {"notes": ["In this calculation it is a metal.", "All of one atom's couplings add up to: Co +72.0 meV. The model fades them out between 12 and 24 Å, and each sum is of the faded ones, though the chief couplings are given whole.", "Cooled in UppASD, the model ends in a spiral with a period of about 12 Å, 9.7 meV per spin below this order. That gain is 21.3% of the cooled state's energy. In that state the Co–Co pairs at 2.94 Å that are parallel in this order have a mean cosine of +0.57, and the Co–Co pairs at 5.75 Å that are parallel in this order have a mean cosine of −0.29.", "In a classical Monte Carlo (UppASD) the cooled state orders at 210 K, against 353 K in mean field. Since that state isn't the collinear order that was calculated, neither of its temperatures is given as a value. Couplings from small turns may not hold so far from the calculated order, so they suggest only that turning some spins would lower it. Moments this small change their size as they turn, which the model leaves out, so the temperatures may be wrong by a factor of two or more.", "The response is on a k-mesh of 512 points, with a smearing of 0.1 eV.", "A metal's distant couplings converge slowly. In our test on 142 metals of up to 16 atoms, by the force theorem, a k-mesh 1.5 times as fine, with the couplings faded out by 36 Å, changed the mean-field temperature by a median 1%. It changed those stiffnesses and magnon speeds that we would give as values by a median 3%, and one in ten by over 14%, and it reversed the order's stability against small turns in 9 of the metals.", "The remaining notes are on the crystal's structure and ground state.", "Learned potentials relaxed some other structures of this formula and put them higher, and DFT didn't calculate them, so one may still be lower."]}, "run_times": {"this_property": ["r²SCAN single point (12 atoms, 90 k-points, spin-polarised, light settings): 13 s on 4 vCPUs (AMD EPYC).", "r²SCAN single point with exchange couplings (12 atoms, 512 k-points, spin-polarised): 14 min on 16 vCPUs (Intel Xeon).", "UppASD, classical Heisenberg Monte Carlo temperature scan with the model's ground state (4 spins and 2,544 couplings per cell, supercells of some thousands of spins): 9.4 min on 4 vCPUs (AMD EPYC).", "Together these used 4.3 vCPU-hours."]}}